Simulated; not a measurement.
{"formula": "Sc4IrPd2Sn", "space_group": "R-3m", "property": "electric field gradients and quadrupole couplings", "method": {"name": "r²SCAN", "program": "our DFT code", "known_error": "These runs use's own PAW data, which differ from the ground state's."}, "notes": ["The gradients are for atoms at rest. Vzz is the tensor's principal value of largest size. A coupling is the size of eQVzz/h, for the isotope's tabulated quadrupole moment Q (Stone, IAEA, INDC(NDS)-0833, 2021). A site's number counts its element's sites in the structure's order.", "Spin–orbit coupling is left out, which can move the gradients at and beside Ir and Sn. In our tests it moved some heavy elements' by next to nothing, and Bi's in Bi₂Se₃ by over half."], "caution": "Some of these results are doubtful; see the notes after them.", "structure": {"cell": {"a": 4.718, "c": 23.248}, "sites": [["Sc", "6c", 0, 0, 0.1154], ["Sc", "6c", 0, 0, 0.3678], ["Ir", "3a", 0, 0, 0], ["Pd", "6c", 0, 0, 0.2433], ["Sn", "3b", 0, 0, 0.5]], "relaxed_in": "r²SCAN", "starting_structure": "a calculated one from the Alexandria database"}, "values": {"sites": {"Sc1": {"Vzz_1e21_V_per_m2": -1.07, "asymmetry": 0.0, "isotope": "45Sc", "quadrupole_coupling_size_MHz": 5.67, "highest_NQR_line_MHz": 1.22}, "Sc2": {"Vzz_1e21_V_per_m2": 0.99, "asymmetry": 0.0, "isotope": "45Sc", "quadrupole_coupling_size_MHz": 5.24, "highest_NQR_line_MHz": 1.12}, "Ir": {"Vzz_1e21_V_per_m2": 7.73, "asymmetry": 0.0, "Vzz_axis": "along c (towards a neighbouring Sc)", "isotope": "191Ir", "quadrupole_coupling_size_MHz": 152, "highest_NQR_line_MHz": 76.2}, "Pd": {"Vzz_1e21_V_per_m2": -1.56, "asymmetry": 0.0, "isotope": "105Pd", "quadrupole_coupling_size_MHz": 25.0, "highest_NQR_line_MHz": 7.49}, "Sn": {"Vzz_1e21_V_per_m2": -3.02, "asymmetry": 0.0}}}, "ground_state": {"method": "r²SCAN", "program": "our DFT code", "energy_above_hull_meV_per_atom": 34, "magnetic_order": "none"}, "notes_on_the_results": {"notes": ["By Löwdin's projections in our DFT code, Ir's d orbitals hold 8.18 electrons, and dxy + dx²−y² − (dxz + dyz)/2 − dz² is +0.04, with z along the axis of Vzz. These counts move charge from anions to cations, so they compare only between sites with like neighbours, and to about 0.03 electron. A positive imbalance makes Vzz more positive, but uneven p orbitals, which aren't counted, often outweigh it.", "The gradient at Pd is what is left of large parts that cancel. In our repeats of gradients over 0.3 × 10²¹ V/m² that passed our other checks, our DFT code's and VASP's sizes differed by over a quarter at 3 of 36 sites of Pd.", "The gradient at Ir is less sure than the known error says.", "At Sc1, Sc2, Pd and Sn, a coarser mesh of k-points may change the gradient by up to a quarter, or by 0.04 × 10²¹ V/m² where it is small."]}, "run_times": {"this_property": ["Our DFT code, r²SCAN single point with electric field gradients (8 atoms, 2,916 k-points): 57 s on 4 vCPUs (Intel Xeon).", "Our DFT code, r²SCAN single point with electric field gradients on a coarser k-mesh as a check (8 atoms, 1,372 k-points): 40 s on 4 vCPUs (Intel Xeon).", "Our DFT code, r²SCAN single point (8 atoms, 784 k-points): 23 s on 4 vCPUs (AMD EPYC).", "Together these used 8.0 vCPU-minutes."]}}